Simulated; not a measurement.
{"formula": "ZnPtF6", "space_group": "R-3", "property": "point defect", "of": {"defect": "Co on Zn's site"}, "method": {"name": "r²SCAN supercell at one k-point, searched from several starting structures in PBEsol, relaxed in VASP, given its energies by single points in our DFT code, corrected for its size, and set against HSE06's band edges", "program": "VASP 6.6.1 for the supercells' structures, with our DFT code for their energies, our DFT code for the band edges and the permittivity, and pydefect 0.10.1 for the correction", "known_error": "Twenty-nine levels of Ti to Cu, nearly all in tetrahedral semiconductors, were 0.2 eV from measured ones on average, but both in gaps of over 3.5 eV were 0.8 too high; formation energies were 0.5 eV off for Schottky and Frenkel pairs, nearly all in halides, and a like calculation of neutral oxygen vacancies was 0.8 eV off. All those tests but the oxygen vacancies' had VASP's energies for the supercells, and not our DFT code's. The cells weren't relaxed again in our DFT code, which would usually change the energies only slightly. A capture's relaxation and emission peak are more sensitive to that."}, "notes": ["Charges from +3 to −1 were calculated, in a supercell of 64 atoms whose images lie 9.9 Å apart. There, at one k-point, VASP relaxed 21 defect structures with PBEsol, and then, with r²SCAN, the best at each charge that the defect held. A relaxation stops, often at its first step in the second functional, once it is predicted to gain under 4 meV more in the first or 8 meV in the second, and that gain is counted. One that runs out of steps may have up to 50 meV left. The size correction (after Kumagai and Oba) uses a static permittivity of 5.3 to 6.1 by axis.", "Where Co has a partly filled d or f shell, its levels are less sure, since r²SCAN misplaces such a shell.", "Only the nearest neighbours are listed, so longer bonds may be left out. In such a compound of Pt, HSE06's gap may be too wide as well as too narrow, and the levels' depths err with it. The edges' error also passes into the formation energies of charged states, and of those with a shallow or localised carrier.", "The remaining notes are on the crystal's structure and ground state.", "In our tests on compounds of Rh, Ir, Pd, Pt or Au with oxygen or a halogen, the gap in r²SCAN was typically 30 to 50% narrower than HSE06's, which may itself be too wide.", "With spin–orbit coupling a gap in r²SCAN is usually too narrow, so it needn't be nearer the real one than the gap without."], "caution": "Some of these results are doubtful; see the notes after them.", "values": {"host_band_gap_eV": 4.36, "stable_charges": [1, 0], "further_charges_may_be_stable": true, "transition_levels": [{"charges": "+1/0", "above_valence_band_eV": 1.42, "below_conduction_band_eV": 2.94}], "formation_energy_with_fermi_level_at_valence_band_top_eV": {"+1": -1.42, "0": 0.0}, "formation_energy_with_fermi_level_in_mid_gap_eV": 0.0, "growth_for_these_energies": {"favours_the_defect": "most", "chemical_potentials_from_elements_at_0_K_eV": {"Co": -2.92, "Zn": -3.83}, "in_equilibrium_with": ["solid CoPtF₆ from the Materials Project"]}, "unpaired_electrons": {"+1": 4, "0": 3}, "capture_of_a_carrier": {"charge_before": 1, "captures": "electron", "zero_phonon_line_eV": 2.94, "relaxation_energy_eV": 0.39, "mean_phonon_energy_meV": 63, "huang_rhys_factor": null, "classical_barrier_to_nonradiative_capture_eV": null, "emission_peak_if_radiative_eV": 2.56, "emission_width_at_300_K_eV": 0.4}}, "structure": {"cell": {"a": 4.971, "c": 13.79}, "sites": [["Zn", "3a", 0, 0, 0], ["Pt", "3b", 0, 0, 0.5], ["F", "18f", 0.0084, 0.3556, 0.2488]], "relaxed_in": "r²SCAN", "starting_structure": "a measured one from the Crystallography Open Database"}, "ground_state": {"method": "r²SCAN", "program": "our DFT code", "energy_above_hull_meV_per_atom": 0, "magnetic_order": "none"}, "notes_on_the_results": {"notes": ["Aligned by the mean electrostatic potential, HSE06's valence-band top lies 1.16 eV below r²SCAN's, and its conduction-band bottom 0.57 eV above r²SCAN's, whose gap is 2.62 eV with the supercell's settings. These values leave out spin–orbit coupling, which narrows the ground state's gap by 0.11 eV. Unless it is said below, a deep level stays put while those edges move, so its depth changes by that edge's shift.", "The formation energies and levels are from single points in our DFT code with r²SCAN, at the same k-point, on the structures that VASP relaxed: the perfect cell's and the defect's at charges of +1, 0 and −1. The elements' energies are our DFT code's too, as the chemical potentials are. The structures, the spins, the orbitals that decide which states count and the relaxation that follows a capture are VASP's. So are r²SCAN's own gap and band edges above, and the energy by which the perfect crystal traps a carrier, which therefore compares only roughly with the energies here. Any other structure's energy is VASP's, plus the two codes' difference at the nearest of those charges.", "At a charge of +1, with four unpaired electrons and 79% of the atoms' spin on one Co, it has 6 F at 1.94 Å, where Zn had 6 F at 2.02 Å. At a charge of 0, with three unpaired electrons and 92% of the atoms' spin on one Co, it has 6 F at 1.98 Å, where Zn had 6 F at 2.02 Å. At a charge of −1, with two unpaired electrons and 75% of the atoms' spin on one Co, it has 6 F at 1.96 Å, where Zn had 6 F at 2.02 Å.", "At a charge of +1 the defect can capture an electron from the conduction-band bottom, which frees 2.94 eV. The atoms then move, by 0.7 amu^½ Å in mass-weighted distance, and give 0.39 eV to phonons, so the emission peaks at 2.56 eV. Of that relaxation, 0.24 eV is the correction for the cell's size, mostly for the ions' polarisation beyond it. The motion and its forces are only those within the cell. By the forces that set off that motion, the phonons' mean energy is 63 meV. That makes the band 0.37 eV wide at half its height in the cold, and 0.40 eV at 300 K. The classical barrier to capture and the Huang–Rhys factor are too sensitive to the small forces that were left on the initial structure to be given. Any error in HSE06's gap passes into these energies. Stiff modes rule the phonons' mean energy, so a Huang–Rhys factor made from it would be a lower bound. The electron is taken from its band's edge, though by this method it first traps itself in this crystal, by 1.02 eV, which would lower the zero-phonon line by as much. This isn't the light of a transition within Co's own d or f shells, which wasn't calculated. In our tests in GaN, this method's emission peaks were 0.15 to 0.9 eV too low.", "At a charge of −1, but for the move of the conduction-band bottom to HSE06's, electrons are bound hardly more deeply than in the perfect crystal, if at all, and may lie on the host. So that charge isn't counted. Whether a charge more negative than 0 is stable isn't known, since that turns on an energy that this method can't give.", "These numbers aren't settled, and are only for information. With the Fermi level at the valence-band top, the formation energy came out at 4.06 eV at a charge of −1. Counted from the valence-band top, the runs put the level (0/−1) at 4.06 eV.", "F₂ is taken as no richer than at 1000 K and 1 bar, and all else is at 0 K. With the Fermi level less than 1.42 eV above the valence-band top its energy is below zero, so it would form until it had pushed the Fermi level back."]}, "run_times": {"this_property": ["Our DFT code, r²SCAN single point, 5 runs: from 3 s (8 atoms, 98 k-points) to 6.0 min (64 atoms, 1 k-point, spin-polarised, charged cell) on 4 vCPUs (Intel Xeon), summing to 16 min.", "Our DFT code, HSE06 single point with band energies (8 atoms, 98 k-points, bands at 1 k-point): 16 s on 16 vCPUs (Intel Xeon).", "Our DFT code, r²SCAN single point with band energies (8 atoms, 6×6×6 k-mesh, bands at 4 k-points): 5 s on 4 vCPUs (Intel Xeon).", "Our DFT code, r²SCAN DFPT Γ-point phonons, permittivity and Born charges with their ground state (8 atoms, 196 k-points): 1.9 min on 16 vCPUs (Intel Xeon).", "pydefect, finite-size charge corrections, 22 runs: 2 s each on 4 vCPUs (AMD EPYC), summing to 44 s.", "Its runs, timed or not, include those on the perfect crystal, and any on an element, but not those behind its hull of competing phases."]}}